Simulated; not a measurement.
{"formula": "Pd3In", "space_group": "I4/mmm", "property": "pair of antisites", "of": {"defect": "In and Pd on each other's sites", "charge": 0}, "method": {"name": "r²SCAN supercell, relaxed in a fixed cell", "program": "dft", "known_error": "It wasn't checked against measurement; in seven tests a larger cell changed it by up to 0.34 eV, and may change it by more where the two atoms aren't neighbours or leave their sites."}, "notes": ["Two nearby atoms of unlike elements, from among In and Pd, were exchanged in a supercell of 72 atoms that repeats every 11.6 Å, and all atoms were relaxed in the fixed cell.", "An element's sites are numbered in the order in which the structure lists them."], "structure": {"cell": {"a": 4.08, "c": 15.349}, "sites": [["Pd", "4c", 0, 0.5, 0], ["Pd", "4d", 0, 0.5, 0.25], ["Pd", "4e", 0, 0, 0.1261], ["In", "4e", 0, 0, 0.375]], "relaxed_in": "r²SCAN", "starting_structure": "a calculated one from the Materials Project"}, "values": {"energy_to_exchange_two_nearby_atoms_eV": 0.92}, "ground_state": {"method": "r²SCAN", "program": "dft", "energy_above_hull_meV_per_atom": 0, "magnetic_order": "none"}, "notes_on_the_results": {"notes": ["The cheapest pair is In–Pd3 (2.89 Å), whose exchange takes 0.92 eV.", "The mean distance to the atoms that were nearest to each site goes from 2.83 to 2.81 Å with Pd on In's site and from 2.83 to 2.85 Å with In on Pd3's site.", "A learned potential (PET-OMat) gave DFT its first guesses, and found no other low minimum by pushing the atoms around this pair, leaving aside any in which it goes back. Also relaxed: In–Pd1 (2.80 Å), 0.24 eV higher; In–Pd2 (2.80 Å), 0.45 eV higher."]}, "run_times": {"this_property": ["The learned potential PET-OMat, relaxations of a supercell with an antisite pair (72 atoms, 3 defect positions): 24 s on 16 vCPUs (AMD EPYC).", "r²SCAN relaxation in a fixed cell, 4 runs (72 atoms, 16 k-points, 4 steps): 5.0 to 6.3 min each on 16 vCPUs (AMD EPYC), summing to 22 min.", "r²SCAN single point, 7 runs (72 atoms): from 4.2 min (16 k-points, spin-polarised) to 28 min (5×5×5 k-mesh) on 16 vCPUs, summing to 78 min.", "r²SCAN single point, 2 runs (8 atoms): 8 s (144 k-points) and 12 s (1,125 k-points) on 4 vCPUs (AMD EPYC).", "Together these used 27 vCPU-hours.", "Its runs, timed or not, include those on the perfect crystal."]}}